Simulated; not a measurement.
{"material": "amorphous Ho₂O₃ on monolayer MoS₂", "family": "amorphous insulators on monolayer channels", "design": {"channel": "MoS2", "host": "Ho", "guest": null, "share": 0.3, "nitrogen": 0}, "what": "one periodic stack of amorphous Ho₂O₃ and monolayer MoS₂, with two interfaces", "formula": "Ho42Mo12H8O67S24", "method": "A stack is periodic, with one perfect trigonal prismatic sheet of 12 formula units between the two faces of a film of the insulator. The film was melted and quenched alone by the learned potential PET-MAD, with every mass set to 25 u, and four hydrogens on each face, which extra anions balance (two H₂O in an oxide). Restraints kept it within 21 Å, the anions apart, and each hydrogen on an anion near its face. That potential, with D3's dispersion, laid the sheet on the film and set the stack's height. Then r²SCAN+rVV10 relaxed its atoms for up to about eight steps at Γ, and r²SCAN at one other k-point lined up the sheet and the film's middle by the potentials at their atoms. The insulator's edges are medians over 6 cells of the glass alone, which PET-MAD quenched and r²SCAN relaxed. They are from PBE0 with 1/ε∞ of exact exchange, in one snapshot of PET-MAD's zero-point and 300 K vibrations. The sheet is cut from the 2H crystal, as r²SCAN+rVV10 relaxes that. Its edges are the free sheet's in HSE06, each moved as spin–orbit coupling moves r²SCAN's. The code is our DFT code, but for the crystal, the spin–orbit shifts and the glass's ε∞, which are VASP's.", "check_against_measurements": {"summary": "This method failed its check, against 20 barriers for holes by photoemission on MoS₂ and WS₂ of one or more layers. A change of insulator was 1.31 eV off (root mean square), where 0.5 was allowed and predicting no change gives 1.28. The values were 1.0 eV off, and the worst, one each of TiO₂ and ZnO, 2.5 eV. Three changes of channel on silica were 0.95 eV off, against 0.57. Six conduction edges by internal photoemission were from 0.4 eV too low to 1.4 eV too high. These figures are from before hydrogen was tethered to the anions in the melt. The channel's gap, which the barrier for electrons subtracts, is unchecked, as are the density, the permittivity and the bonds.", "properties": {}}, "known_limit": "Where our DFT code holds a lanthanide's 4f shell in the core, it uses pslibrary's PAW files with an added f projector. That projector was set by agreement with VASP, so a repeat in VASP isn't wholly independent.", "caveats": ["The barriers rest on the dipoles of the film's faces, which the potential and the assumed amount of hydrogen set, and the standard errors leave that out. The potential feels no long-range field, and nothing keeps a film unpolarised. So a stack's barriers are for the film's middle, between faces whose own can differ by 2 eV. An insulator that is grown on a sheet may meet it quite differently, and its screening of the sheet's gap isn't included.", "A stack has a gap if r²SCAN gives it over 0.3 eV at its one k-point. The others are averaged in, and the mean is unsound if they are the majority.", "The learned potential treated Ho as Y. DFT has Ho with its 4f shell in the core, so the edges leave out any 4f levels.", "By our own rule, a cell is partly crystallised if its cations' strongest Bragg peak is over half a perfect crystal's. Glassy ones have 0.15 to 0.4 of it, and some lie between.", "The hybrid's gaps of these glasses can miss those of real films by about 2 eV either way. Silica's is 9.9 eV against a measured 8.9 (Afanas'ev and Stesmans, 2000).", "The quick quench leaves defects in some films, such as molecules of water, or silicon with under four anions."], "this_stack": {"electron_barrier_ev": 3.285, "hole_barrier_ev": -0.129, "r2scan_gap_at_one_k_point_ev": 1.036}, "mean_of_all_stacks": {"electron_barrier_ev": 3.129, "hole_barrier_ev": 0.026, "percent_with_a_gap": 100.0}, "partly_crystallised": false, "strongest_bragg_peak_of_the_cations": 0.439, "closest_pair_across_without_hydrogen": {"atoms": "S–O", "angstrom": 2.96}, "hydrogens_on_no_anion": 0, "oxygens_with_two_or_more_hydrogens": 0, "quench_ps": 13.8, "structure_from_learned_potential": {"lattice_angstrom": [[11.0, 0.0, 0.0], [-5.5, 9.526, 0.0], [0.0, 0.0, 24.182]], "sites_fractional": [["Mo", 0.1729, 0.6521, 0.0573], ["S", 0.8404, 0.3155, 0.994], ["S", 0.8401, 0.3187, 0.1218], ["Mo", 0.3386, 0.9829, 0.0574], ["S", 0.0084, 0.6532, 0.9928], ["S", 0.0074, 0.6526, 0.1219], ["Mo", 0.1735, 0.1511, 0.0578], ["S", 0.8426, 0.8205, 0.9924], ["S", 0.8405, 0.8182, 0.1208], ["Mo", 0.3381, 0.4836, 0.0579], ["S", 0.0083, 0.152, 0.9933], ["S", 0.007, 0.1509, 0.1221], ["Mo", 0.5052, 0.8177, 0.0569], ["S", 0.1719, 0.4852, 0.9939], ["S", 0.1727, 0.4856, 0.122], ["Mo", 0.5075, 0.3187, 0.0579], ["S", 0.1738, 0.9853, 0.9928], ["S", 0.1729, 0.9839, 0.1218], ["Mo", 0.6744, 0.6536, 0.0558], ["S", 0.3415, 0.3176, 0.9941], ["S", 0.3406, 0.3185, 0.1223], ["Mo", 0.842, 0.9853, 0.0571], ["S", 0.5029, 0.6496, 0.9931], ["S", 0.5074, 0.6519, 0.1209], ["Mo", 0.6743, 0.1506, 0.0577], ["S", 0.3394, 0.8181, 0.9923], ["S", 0.3384, 0.817, 0.1215], ["Mo", 0.8425, 0.4856, 0.0569], ["S", 0.5068, 0.1507, 0.9941], ["S", 0.5067, 0.1504, 0.1218], ["Mo", 0.0076, 0.8186, 0.0571], ["S", 0.6739, 0.4847, 0.9927], ["S", 0.6767, 0.4895, 0.1196], ["Mo", 0.007, 0.3173, 0.058], ["S", 0.6737, 0.9837, 0.9928], ["S", 0.6751, 0.9842, 0.1209], ["O", 0.832, 0.1174, 0.8654], ["Ho", 0.3815, 0.8564, 0.8075], ["O", 0.6874, 0.8551, 0.6883], ["O", 0.4178, 0.2509, 0.6854], ["Ho", 0.3353, 0.5437, 0.5285], ["Ho", 0.7758, 0.0752, 0.3471], ["O", 0.346, 0.515, 0.6996], ["Ho", 0.7077, 0.5295, 0.8487], ["Ho", 0.2931, 0.0496, 0.3759], ["O", 0.9387, 0.6734, 0.4978], ["O", 0.9226, 0.4401, 0.5461], ["O", 0.4138, 0.0975, 0.4501], ["O", 0.2171, 0.3685, 0.2599], ["O", 0.5928, 0.4527, 0.3546], ["Ho", 0.4109, 0.3728, 0.2938], ["Ho", 0.0623, 0.5895, 0.826], ["O", 0.5089, 0.6145, 0.3063], ["O", 0.0777, 0.247, 0.7321], ["O", 0.3676, 0.1529, 0.2976], ["O", 0.6153, 0.9933, 0.4077], ["O", 0.4104, 0.7937, 0.7262], ["Ho", 0.3442, 0.2054, 0.5157], ["O", 0.2377, 0.3053, 0.5719], ["O", 0.7263, 0.6839, 0.421], ["Ho", 0.048, 0.2218, 0.8208], ["Ho", 0.7592, 0.8957, 0.8559], ["Ho", 0.8462, 0.6016, 0.7202], ["O", 0.0976, 0.4204, 0.6395], ["Ho", 0.0365, 0.0018, 0.5796], ["O", 0.5046, 0.4913, 0.805], ["Ho", 0.1528, 0.448, 0.3355], ["O", 0.6968, 0.2141, 0.3089], ["Ho", 0.0904, 0.7205, 0.3202], ["O", 0.0787, 0.8757, 0.3767], ["O", 0.2269, 0.3604, 0.882], ["O", 0.1726, 0.7641, 0.6258], ["Ho", 0.2352, 0.3081, 0.6654], ["O", 0.1137, 0.0718, 0.4823], ["O", 0.7437, 0.8967, 0.2918], ["Ho", 0.9519, 0.8514, 0.4494], ["O", 0.972, 0.3653, 0.8031], ["Ho", 0.455, 0.2324, 0.7762], ["O", 0.2533, 0.0223, 0.572], ["O", 0.1281, 0.406, 0.4862], ["O", 0.9649, 0.265, 0.3654], ["O", 0.3946, 0.6931, 0.5963], ["O", 0.542, 0.9602, 0.514], ["Ho", 0.4125, 0.7532, 0.2989], ["O", 0.7119, 0.4012, 0.7725], ["O", 0.8709, 0.9859, 0.4099], ["O", 0.796, 0.1471, 0.7284], ["O", 0.9223, 0.1013, 0.6146], ["O", 0.6467, 0.5744, 0.6847], ["Ho", 0.9526, 0.3626, 0.7101], ["Ho", 0.9154, 0.0318, 0.7028], ["Ho", 0.59, 0.9934, 0.7004], ["O", 0.8287, 0.8576, 0.535], ["O", 0.1183, 0.0661, 0.6664], ["O", 0.709, 0.5567, 0.5768], ["O", 0.8665, 0.6217, 0.3009], ["Ho", 0.4291, 0.5811, 0.8664], ["O", 0.512, 0.9372, 0.2375], ["Ho", 0.5308, 0.654, 0.7376], ["Ho", 0.4652, 0.5427, 0.4065], ["O", 0.5673, 0.2839, 0.8649], ["Ho", 0.6114, 0.3659, 0.6293], ["O", 0.8257, 0.4448, 0.6571], ["Ho", 0.248, 0.6374, 0.6716], ["O", 0.7661, 0.3892, 0.4399], ["O", 0.9168, 0.7895, 0.6414], ["Ho", 0.9931, 0.2934, 0.5643], ["O", 0.5716, 0.2842, 0.541], ["Ho", 0.7054, 0.9161, 0.4796], ["O", 0.6654, 0.6803, 0.8896], ["Ho", 0.0219, 0.5352, 0.4669], ["Ho", 0.3583, 0.871, 0.5667], ["Ho", 0.7467, 0.2381, 0.8241], ["O", 0.4555, 0.4386, 0.4857], ["Ho", 0.104, 0.9217, 0.8094], ["Ho", 0.7312, 0.6944, 0.3295], ["Ho", 0.2749, 0.0027, 0.6654], ["O", 0.2728, 0.3435, 0.3732], ["O", 0.8635, 0.4644, 0.8807], ["O", 0.3334, 0.6367, 0.3795], ["Ho", 0.6911, 0.51, 0.4896], ["O", 0.5642, 0.3595, 0.2333], ["O", 0.5588, 0.7997, 0.8192], ["O", 0.9034, 0.6954, 0.8041], ["O", 0.2359, 0.711, 0.4969], ["O", 0.332, 0.8816, 0.3476], ["O", 0.2018, 0.6293, 0.2764], ["O", 0.8486, 0.1566, 0.493], ["O", 0.4802, 0.0299, 0.6366], ["O", 0.5461, 0.0822, 0.784], ["O", 0.188, 0.8151, 0.8524], ["O", 0.9367, 0.9827, 0.7966], ["O", 0.2768, 0.6277, 0.8333], ["Ho", 0.0402, 0.2027, 0.4378], ["Ho", 0.7763, 0.419, 0.3503], ["Ho", 0.9531, 0.6256, 0.5899], ["O", 0.2777, 0.9843, 0.7555], ["O", 0.4966, 0.7068, 0.4704], ["Ho", 0.7106, 0.7374, 0.6157], ["Ho", 0.5292, 0.1477, 0.2531], ["O", 0.2445, 0.1603, 0.8278], ["O", 0.0557, 0.5948, 0.7334], ["O", 0.0187, 0.5445, 0.3733], ["Ho", 0.397, 0.8268, 0.4335], ["Ho", 0.6414, 0.1746, 0.4811], ["H", 0.5303, 0.9163, 0.2008], ["H", 0.6299, 0.4302, 0.2085], ["H", 0.7253, 0.899, 0.2531], ["H", 0.206, 0.4037, 0.2251], ["H", 0.1866, 0.3573, 0.9176], ["H", 0.8697, 0.4498, 0.9195], ["H", 0.2665, 0.2212, 0.8598], ["H", 0.5178, 0.2389, 0.8983]]}, "structure_after_r2scan": {"lattice_angstrom": [[11.0, 0.0, 0.0], [-5.5, 9.526, 0.0], [0.0, 0.0, 24.182]], "sites_fractional": [["Mo", 0.1619, 0.6121, 0.0586], ["S", 0.8288, 0.2779, 0.9927], ["S", 0.8268, 0.2772, 0.1221], ["Mo", 0.3284, 0.9443, 0.0576], ["S", 0.9972, 0.6133, 0.9937], ["S", 0.9944, 0.6111, 0.1229], ["Mo", 0.162, 0.1111, 0.0581], ["S", 0.8297, 0.7778, 0.9924], ["S", 0.8272, 0.7778, 0.122], ["Mo", 0.3277, 0.4435, 0.0586], ["S", 0.9965, 0.1119, 0.9927], ["S", 0.9941, 0.11, 0.1223], ["Mo", 0.4938, 0.7769, 0.0571], ["S", 0.1607, 0.4452, 0.9947], ["S", 0.1606, 0.4438, 0.1229], ["Mo", 0.4952, 0.2784, 0.0577], ["S", 0.1615, 0.9447, 0.9932], ["S", 0.1622, 0.9445, 0.1227], ["Mo", 0.6616, 0.6121, 0.0567], ["S", 0.3282, 0.2776, 0.9935], ["S", 0.329, 0.2774, 0.123], ["Mo", 0.8289, 0.9441, 0.0568], ["S", 0.4916, 0.6087, 0.9926], ["S", 0.4954, 0.6116, 0.1222], ["Mo", 0.6615, 0.1113, 0.0569], ["S", 0.327, 0.7772, 0.9928], ["S", 0.3292, 0.7785, 0.1226], ["Mo", 0.8289, 0.445, 0.0575], ["S", 0.4942, 0.1112, 0.9927], ["S", 0.4956, 0.1117, 0.122], ["Mo", 0.9951, 0.7783, 0.0582], ["S", 0.6618, 0.4453, 0.9925], ["S", 0.6625, 0.4464, 0.1214], ["Mo", 0.9938, 0.2768, 0.058], ["S", 0.6612, 0.9434, 0.992], ["S", 0.6619, 0.9441, 0.1208], ["O", 0.8305, 0.1262, 0.863], ["Ho", 0.3788, 0.8643, 0.8029], ["O", 0.6912, 0.8674, 0.6878], ["O", 0.4143, 0.2602, 0.6816], ["Ho", 0.331, 0.5742, 0.5249], ["Ho", 0.7881, 0.0751, 0.3445], ["O", 0.353, 0.5266, 0.6902], ["Ho", 0.707, 0.5388, 0.8409], ["Ho", 0.2692, 0.0612, 0.3886], ["O", 0.9402, 0.6836, 0.4987], ["O", 0.9151, 0.4443, 0.545], ["O", 0.4277, 0.116, 0.4516], ["O", 0.2535, 0.4108, 0.2609], ["O", 0.6061, 0.4787, 0.3627], ["Ho", 0.4242, 0.3921, 0.303], ["Ho", 0.061, 0.6008, 0.8225], ["O", 0.5291, 0.6444, 0.3155], ["O", 0.0786, 0.2623, 0.7304], ["O", 0.3468, 0.1715, 0.3138], ["O", 0.6016, 0.9329, 0.3894], ["O", 0.4124, 0.8003, 0.7232], ["Ho", 0.3468, 0.2208, 0.5144], ["O", 0.1921, 0.2641, 0.5694], ["O", 0.7294, 0.7101, 0.4297], ["Ho", 0.0472, 0.234, 0.8186], ["Ho", 0.7589, 0.9061, 0.8508], ["Ho", 0.8551, 0.621, 0.7157], ["O", 0.1004, 0.4314, 0.6367], ["Ho", 0.0447, 0.0306, 0.5825], ["O", 0.5098, 0.5122, 0.8001], ["Ho", 0.1632, 0.4645, 0.3369], ["O", 0.6906, 0.211, 0.3272], ["Ho", 0.0909, 0.7255, 0.3232], ["O", 0.0727, 0.8608, 0.3837], ["O", 0.2355, 0.3701, 0.8768], ["O", 0.1764, 0.7788, 0.6229], ["Ho", 0.2282, 0.3152, 0.6632], ["O", 0.1479, 0.094, 0.4615], ["O", 0.7981, 0.9166, 0.2901], ["Ho", 0.9565, 0.8658, 0.4546], ["O", 0.9733, 0.3773, 0.8007], ["Ho", 0.4535, 0.2325, 0.7703], ["O", 0.2494, 0.0318, 0.5685], ["O", 0.1236, 0.4169, 0.4866], ["O", 0.9793, 0.2677, 0.3615], ["O", 0.393, 0.7138, 0.5941], ["O", 0.5444, 0.9781, 0.5052], ["Ho", 0.4294, 0.7762, 0.3093], ["O", 0.7107, 0.41, 0.7673], ["O", 0.8799, 0.0005, 0.4108], ["O", 0.7947, 0.1606, 0.7311], ["O", 0.9149, 0.1153, 0.6184], ["O", 0.6516, 0.5884, 0.6816], ["Ho", 0.9539, 0.3758, 0.7074], ["Ho", 0.9136, 0.046, 0.7033], ["Ho", 0.5908, 0.0016, 0.6982], ["O", 0.8446, 0.8863, 0.5349], ["O", 0.1142, 0.0723, 0.6687], ["O", 0.7186, 0.5778, 0.5756], ["O", 0.869, 0.6297, 0.3042], ["Ho", 0.4345, 0.5964, 0.8611], ["O", 0.5318, 0.9553, 0.2468], ["Ho", 0.5318, 0.6645, 0.732], ["Ho", 0.4707, 0.5703, 0.41], ["O", 0.5669, 0.294, 0.8584], ["Ho", 0.6153, 0.3926, 0.6309], ["O", 0.8298, 0.4605, 0.6551], ["Ho", 0.2502, 0.6501, 0.6674], ["O", 0.7685, 0.4065, 0.4429], ["O", 0.9202, 0.7942, 0.6444], ["Ho", 0.9897, 0.3009, 0.5626], ["O", 0.5704, 0.3038, 0.544], ["Ho", 0.7055, 0.9232, 0.4744], ["O", 0.6658, 0.6911, 0.8882], ["Ho", 0.0204, 0.5459, 0.4664], ["Ho", 0.3614, 0.8875, 0.5639], ["Ho", 0.7459, 0.2451, 0.8165], ["O", 0.4519, 0.4571, 0.49], ["Ho", 0.1063, 0.9341, 0.802], ["Ho", 0.7477, 0.7157, 0.3378], ["Ho", 0.2752, 0.012, 0.6611], ["O", 0.2865, 0.376, 0.3759], ["O", 0.8602, 0.4766, 0.877], ["O", 0.3274, 0.6534, 0.3842], ["Ho", 0.69, 0.5276, 0.4895], ["O", 0.5627, 0.3327, 0.2478], ["O", 0.5577, 0.8094, 0.816], ["O", 0.903, 0.7064, 0.8002], ["O", 0.2379, 0.7193, 0.4968], ["O", 0.3478, 0.9228, 0.3453], ["O", 0.2178, 0.6508, 0.2805], ["O", 0.8458, 0.1656, 0.4903], ["O", 0.4792, 0.0346, 0.6344], ["O", 0.5439, 0.0875, 0.7793], ["O", 0.1858, 0.8285, 0.8472], ["O", 0.9396, 0.9982, 0.7953], ["O", 0.2747, 0.6402, 0.8337], ["Ho", 0.0457, 0.2187, 0.4367], ["Ho", 0.7764, 0.4274, 0.3541], ["Ho", 0.9557, 0.6371, 0.5874], ["O", 0.2816, 0.9912, 0.7504], ["O", 0.4946, 0.7248, 0.4742], ["Ho", 0.7253, 0.7579, 0.6144], ["Ho", 0.4996, 0.121, 0.2851], ["O", 0.2482, 0.1691, 0.8213], ["O", 0.0587, 0.6057, 0.731], ["O", 0.0159, 0.5437, 0.3733], ["Ho", 0.4016, 0.8528, 0.4332], ["Ho", 0.6538, 0.2052, 0.4902], ["H", 0.5757, 0.9521, 0.213], ["H", 0.6496, 0.4002, 0.2309], ["H", 0.7736, 0.9046, 0.2516], ["H", 0.2549, 0.4744, 0.2333], ["H", 0.1927, 0.3827, 0.9096], ["H", 0.8581, 0.4411, 0.9135], ["H", 0.2732, 0.2341, 0.8522], ["H", 0.5109, 0.2469, 0.8904]]}, "definitions": "The barrier for holes is the channel's valence edge less the insulator's, and that for electrons is the insulator's conduction edge less the channel's. By our own rule, the glass's valence edge passes over one filled level for every 20 anions, which in oxides usually puts it 0.2 to 0.7 eV under the highest, and with nitrogen can put it further. Its conduction edge passes over up to as many empty levels that are spread over fewer than ten atoms.", "run_times": ["r²SCAN and HSE06 on the channel in our DFT code, 2 runs (3 to 12 atoms): 8 to 30 s each on 16 vCPUs (AMD EPYC, Intel Xeon).", "melt, quench and vibrations of the glass with PET-MAD, 6 runs (95 atoms): 888 to 1,069 s each on 4 vCPUs (Intel Xeon).", "r²SCAN relaxation of the glass in our DFT code, 6 runs (95 atoms): 86 to 418 s each on 16 vCPUs (AMD EPYC).", "levels of the glass in our DFT code, once with HSE06 and twice with dielectric-dependent PBE0, 6 runs (95 atoms): 182 to 625 s each on 16 vCPUs (AMD EPYC, Intel Xeon).", "melt and quench of the film with PET-MAD, 16 runs (117 atoms): 702 to 1,841 s each on 4 vCPUs (AMD EPYC, Intel Xeon).", "relaxation of the sheet on the film with PET-MAD and D3, 16 runs (153 atoms): 161 to 527 s each on 4 vCPUs (AMD EPYC, Intel Xeon).", "r²SCAN+rVV10 relaxation of the stack in our DFT code, 16 runs (153 atoms): 70 to 202 s each on 16 vCPUs (AMD EPYC, Intel Xeon)."]}